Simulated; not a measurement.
{"formula": "KBe2H5", "space_group": "C2", "property": "relaxed structure and formation energy", "method": {"name": "r²SCAN", "program": "dft", "known_error": "On compounds other than oxides and halides in our tests, it missed measured formation enthalpies by 0.06 eV per atom and volumes by 1.6% on average. Its competing phases and elements may have used any of our builds. Put on one zero, their energies agreed within 0.13 meV per atom in nine of ten, but about one magnetic run in fifty ended in another state."}, "notes": ["A learned potential took the relaxation's first steps, and DFT finished it. No distortion of lower symmetry was looked for, except any that an order of spins or orbitals brings, so the crystal may be unstable against one.", "The hull is built from a list of measured and predicted phases of these elements, in the same method. Most of those were relaxed by a learned potential and then loosely by DFT, which in a few left the potential's cell as it was.", "The formation energy leaves out zero-point energy, which matters with so much hydrogen.", "A label such as H1 counts that element's sites, in the structure's order.", "The formation energy is relative to bcc K, hcp Be and H₂ molecules.", "Our list of phases has no other structure of this formula, so none was compared.", "The gap in r²SCAN is typically 20 to 30% too narrow, by our tests."], "structure": {"cell": {"a": 7.417, "b": 4.142, "c": 5.722, "beta": 92.88}, "sites": [["K", "2a", 0, 0, 0], ["Be", "4c", 0.1663, 0.5838, 0.5781], ["H", "2b", 0, 0.7473, 0.5], ["H", "4c", 0.1629, 0.4816, 0.8104], ["H", "4c", 0.2002, 0.3414, 0.406]], "relaxed_in": "r²SCAN", "before_relaxation": {"source": "a guess, made by putting other elements into another crystal's structure, and relaxing or resizing it with learned potentials", "space_group": "C2", "cell": {"a": 7.357, "b": 4.216, "c": 5.772, "beta": 92.33}, "sites": [["K", "2a", 0, 0, 0], ["Be", "4c", 0.1655, 0.5768, 0.5793], ["H", "2b", 0, 0.7395, 0.5], ["H", "4c", 0.161, 0.4828, 0.8112], ["H", "4c", 0.1964, 0.3272, 0.4143]]}}, "values": {"formation_energy_eV_per_atom": -0.239, "energy_above_hull_meV_per_atom": 0, "cohesive_energy_eV_per_atom": 2.76, "band_gap_eV": 5.1, "gap_is_direct": false, "least_direct_gap_eV": 5.87, "density_g_per_cm3": 1.18, "volume_Å3_per_atom": 10.97, "magnetic_order": "none", "dimensions_of_bonding": 3, "is_polar": true, "nearest_neighbours_Å": {"Be–H": 1.4, "K–H": 2.6}, "neighbours": {"K": "10 H at 2.60 to 3.05 Å", "Be": "4 H (1 at 1.40, 1 at 1.44 and 2 at 1.46 Å) [BeH₄ tetrahedron, angles 102 to 117°]", "H1": "2 Be at 1.46 Å (125° apart) and 2 K at 3.05 Å", "H2": "1 Be at 1.40 Å and 3 K (1 at 2.60, 1 at 2.68 and 1 at 2.72 Å)", "H3": "2 Be at 1.44 and 1.46 Å (128° apart) and 1 K at 3.04 Å"}, "shortest_distances_of_other_pairs_Å": {"Be–Be": 2.58, "K–Be": 3.26}, "lowest_mixture_of_other_formulas": [{"formula": "KBeH3", "space_group": "P2_1/c", "share_of_atoms": 0.625, "formation_energy_eV_per_atom": -0.318, "structure_is_by_analogy": true}, {"formula": "BeH2", "space_group": "Ibam", "share_of_atoms": 0.375, "formation_energy_eV_per_atom": -0.09, "structure_is_from": "the Materials Project"}], "energy_above_that_mixture_meV_per_atom": -7}, "notes_on_the_results": {"notes": ["Through its 4 H, Be shares corners with 3 Be (Be–H–Be 125 to 128°). That count leaves out K.", "The relaxed crystal is itself among the listed phases, one built by analogy with a form of RbBe₂F₅.", "No moments survive from a start with parallel spins.", "The band gap is indirect, from the zone-boundary point k = (0, 0, 0.5) to the zone-boundary point k = (0.5, 0.5, 0). The least direct gap lies at a point near k = (0.42, 0.42, 0.11). Here k is in the reciprocal axes of the conventional cell."]}, "run_times": {"relaxation_and_ground_state": ["The learned potential PET-MAD, first guess at the structure, which DFT may not use (8 atoms): 12 s on 4 vCPUs (AMD EPYC).", "r²SCAN single point, 2 runs (8 atoms): 7 s (96 k-points, spin-polarised) and 11 s (480 k-points) on 4 vCPUs.", "r²SCAN relaxation (8 atoms, 96 k-points, 6 steps): 8 s on 4 vCPUs (Intel Xeon).", "r²SCAN single point with band energies, 2 runs (8 atoms, 96 k-points): 5 s (bands at 43 k-points) and 8 s (bands at 188 k-points) on 4 vCPUs.", "Together these used 3.4 vCPU-minutes."]}}